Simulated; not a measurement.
{"material": "amorphous Ga₀.₅Si₀.₅O₁.₅N₀.₁₇ on Si", "family": "amorphous insulators on silicon, germanium and other cubic channels", "design": {"channel": "Si", "host": "Si", "guest": "Ga", "share": 0.5, "nitrogen": 0.1}, "what": "one periodic stack of amorphous Ga₀.₅Si₀.₅O₁.₅N₀.₁₇ and Si(001), with two interfaces", "formula": "Ga25N9O90Si113", "method": "A stack is periodic, with two abrupt interfaces on Si(001), and has no native oxide, interlayer, hydrogen or fixed charge. The insulator has just enough extra anions to take the electrons of the faces' cut bonds. The insulator was melted and quenched between the faces by the learned potential PET-MAD, with every mass set to 25 u, under restraints that keep the channel whole, its back bonds free of anions, the anions apart and the film unpolarised. Then r²SCAN relaxed it for up to about eight steps at one k-point, with the channel's inner planes held, and lined up the two sides by the potentials at their atoms. The insulator's edges are medians over 6 cells of the glass alone, which PET-MAD quenched and r²SCAN relaxed. They are from PBE0 with 1/ε∞ of exact exchange, in one snapshot of PET-MAD's zero-point and 300 K vibrations. The channel's edges are HSE06's at r²SCAN's lattice, with the valence edge raised as spin–orbit coupling raises r²SCAN's. The code is our DFT code, but for the channel's lattice and spin–orbit shift and the glass's ε∞, which are VASP's.", "check_against_measurements": {"summary": "This method failed its check, against internal photoemission from one group on 12 channels and photoemission from seven groups on silicon. Between channels, a change in the insulator's conduction edge over the channel's valence edge was 0.68 eV off (root mean square), where 0.5 was allowed and predicting no change gives 0.70. A change of insulator was 0.69 eV off for electrons, against 0.64, and 0.87 for holes, against 0.92. Without silica, both were about twice as far off as predicting no change. Against internal photoemission, the conduction edges of insulators other than silica lay 0.5 eV too low on silicon, on average, and 0.5 eV too high on germanium. Barriers for holes were 0.7 eV too high on average, and Al₂O₃'s and HfO₂'s on silicon 0.9 to 2.3 eV too high. Nine of the alloy channels weren't compared, SiGe among them. The channel's gap, which the barrier for electrons subtracts, is unchecked, as are the density, the permittivity and the bonds.", "properties": {}}, "caveats": ["The potential feels no long-range field, and it sets where the ions near the interface end up, and so the interface's dipole. Melting eight pairs again in r²SCAN moved their mean barriers by up to 0.7 eV, and the standard errors leave that out.", "A stack has a gap if r²SCAN gives it over 0.3 eV at its one k-point. The others are averaged in, and the mean is unsound if they are the majority.", "By our own rule, a cell is partly crystallised if its cations' strongest Bragg peak is over half a perfect crystal's. Glassy ones have 0.15 to 0.4 of it, and some lie between.", "The hybrid's gaps of these glasses can miss those of real films by about 2 eV either way. Silica's is 9.9 eV against a measured 8.9 (Afanas'ev and Stesmans, 2000)."], "against_photoemission": "This very pair wasn't compared. In the check's Si₀.₆Hf₀.₄O₂ on Si, the insulator's conduction edge over the channel's valence edge is 0.28 eV above one group's measured value, and the barrier for holes is 1.22 eV above one group's measured value. In the check's SiO₂ on Si, the insulator's conduction edge over the channel's valence edge is 0.11 eV below the median of 3 series of measurements (whose values span 0.2 eV), and the barrier for holes is 1.13 eV above the median of 5 series of measurements (whose values span 0.5 eV). Nitrogen moves the valence edge, and this design may miss by another amount.", "this_stack": {"electron_barrier_ev": 0.158, "hole_barrier_ev": 5.082, "r2scan_gap_at_one_k_point_ev": 0.145}, "mean_of_all_stacks": {"electron_barrier_ev": 0.881, "hole_barrier_ev": 4.36, "percent_with_a_gap": 60.0}, "partly_crystallised": false, "strongest_bragg_peak_of_the_cations": 0.228, "mean_atom_of_the_channel_faces": {"bonds_to_insulator_anions": 2.062, "bonds_to_insulator_cations": 0.0, "bonds_along_the_face": 0.0, "share_with_under_four_bonds": 0.0}, "largest_force_left_ev_angstrom": 0.469, "quench_ps": 13.8, "structure_from_learned_potential": {"lattice_angstrom": [[10.88, 0.0, 0.0], [0.0, 10.88, 0.0], [0.0, 0.0, 32.869]], "sites_fractional": [["Si", 0.0604, 0.9748, 0.4262], ["Si", 0.2404, 0.2058, 0.4217], ["Si", 0.0132, 0.5181, 0.4007], ["Si", 0.2327, 0.7162, 0.4075], ["Si", 0.523, 0.0286, 0.42], ["Si", 0.7355, 0.2329, 0.4243], ["Si", 0.509, 0.5167, 0.417], ["Si", 0.7151, 0.72, 0.4179], ["Si", 0.1314, 0.3559, 0.3755], ["Si", 0.3816, 0.123, 0.3745], ["Si", 0.137, 0.8717, 0.3702], ["Si", 0.3815, 0.6162, 0.3706], ["Si", 0.6265, 0.3731, 0.3793], ["Si", 0.8654, 0.121, 0.3795], ["Si", 0.6187, 0.8737, 0.3781], ["Si", 0.8613, 0.6316, 0.37], ["Si", 0.9974, 0.2415, 0.3338], ["Si", 0.2568, 0.0027, 0.3309], ["Si", 0.9974, 0.7536, 0.3308], ["Si", 0.2493, 0.4905, 0.3319], ["Si", 0.5021, 0.2538, 0.3335], ["Si", 0.7462, 0.9961, 0.334], ["Si", 0.4996, 0.7532, 0.332], ["Si", 0.744, 0.4949, 0.3319], ["Si", 0.125, 0.125, 0.2896], ["Si", 0.375, 0.375, 0.2896], ["Si", 0.125, 0.625, 0.2896], ["Si", 0.375, 0.875, 0.2896], ["Si", 0.625, 0.125, 0.2896], ["Si", 0.875, 0.375, 0.2896], ["Si", 0.625, 0.625, 0.2896], ["Si", 0.875, 0.875, 0.2896], ["Si", 0.0, 0.0, 0.2482], ["Si", 0.25, 0.25, 0.2482], ["Si", 0.0, 0.5, 0.2482], ["Si", 0.25, 0.75, 0.2482], ["Si", 0.5, 0.0, 0.2482], ["Si", 0.75, 0.25, 0.2482], ["Si", 0.5, 0.5, 0.2482], ["Si", 0.75, 0.75, 0.2482], ["Si", 0.125, 0.375, 0.2069], ["Si", 0.375, 0.125, 0.2069], ["Si", 0.125, 0.875, 0.2069], ["Si", 0.375, 0.625, 0.2069], ["Si", 0.625, 0.375, 0.2069], ["Si", 0.875, 0.125, 0.2069], ["Si", 0.625, 0.875, 0.2069], ["Si", 0.875, 0.625, 0.2069], ["Si", 0.0, 0.25, 0.1655], ["Si", 0.25, 0.0, 0.1655], ["Si", 0.0, 0.75, 0.1655], ["Si", 0.25, 0.5, 0.1655], ["Si", 0.5, 0.25, 0.1655], ["Si", 0.75, 0.0, 0.1655], ["Si", 0.5, 0.75, 0.1655], ["Si", 0.75, 0.5, 0.1655], ["Si", 0.125, 0.125, 0.1241], ["Si", 0.375, 0.375, 0.1241], ["Si", 0.125, 0.625, 0.1241], ["Si", 0.375, 0.875, 0.1241], ["Si", 0.625, 0.125, 0.1241], ["Si", 0.875, 0.375, 0.1241], ["Si", 0.625, 0.625, 0.1241], ["Si", 0.875, 0.875, 0.1241], ["Si", 0.9961, 0.0007, 0.0816], ["Si", 0.25, 0.2499, 0.0816], ["Si", 0.9965, 0.5015, 0.0828], ["Si", 0.2444, 0.7597, 0.0835], ["Si", 0.5001, 0.9992, 0.0804], ["Si", 0.7437, 0.2557, 0.0845], ["Si", 0.4949, 0.5039, 0.0841], ["Si", 0.7521, 0.7531, 0.0813], ["Si", 0.1227, 0.3799, 0.0417], ["Si", 0.3704, 0.1215, 0.0383], ["Si", 0.1231, 0.8778, 0.0385], ["Si", 0.3756, 0.6396, 0.0452], ["Si", 0.6144, 0.3747, 0.0438], ["Si", 0.8659, 0.1336, 0.0441], ["Si", 0.6353, 0.8838, 0.0379], ["Si", 0.872, 0.6212, 0.0398], ["Si", 0.0076, 0.2361, 0.0025], ["Si", 0.2164, 0.0305, 0.9943], ["Si", 0.0228, 0.7241, 0.0006], ["Si", 0.2376, 0.5282, 0.0061], ["Si", 0.5077, 0.2394, 0.9994], ["Si", 0.7303, 0.0457, 0.9961], ["Si", 0.5239, 0.7333, 0.0024], ["Si", 0.7203, 0.51, 0.0017], ["Si", 0.8997, 0.9406, 0.8631], ["Ga", 0.1429, 0.6928, 0.5705], ["O", 0.1571, 0.7732, 0.808], ["Si", 0.8126, 0.2866, 0.5997], ["Si", 0.0315, 0.8334, 0.7879], ["O", 0.6264, 0.5599, 0.7373], ["O", 0.5793, 0.8509, 0.5347], ["O", 0.4911, 0.7834, 0.9572], ["O", 0.9437, 0.7217, 0.7721], ["O", 0.7983, 0.1744, 0.8007], ["O", 0.6251, 0.5782, 0.6588], ["O", 0.6278, 0.1304, 0.4351], ["O", 0.5805, 0.755, 0.6048], ["O", 0.715, 0.4641, 0.8638], ["O", 0.7625, 0.7762, 0.461], ["O", 0.4512, 0.2942, 0.9571], ["Ga", 0.1071, 0.8503, 0.7027], ["Ga", 0.3283, 0.4666, 0.7197], ["O", 0.0744, 0.2597, 0.7722], ["Si", 0.6983, 0.6181, 0.6993], ["O", 0.7267, 0.0057, 0.6701], ["O", 0.3975, 0.0696, 0.5489], ["O", 0.9771, 0.9315, 0.676], ["O", 0.1316, 0.6242, 0.9924], ["O", 0.9125, 0.3888, 0.8146], ["O", 0.3153, 0.4834, 0.9676], ["Si", 0.1429, 0.7674, 0.4871], ["Ga", 0.6149, 0.8614, 0.7382], ["O", 0.2643, 0.8867, 0.6809], ["O", 0.2215, 0.928, 0.8668], ["Si", 0.017, 0.1281, 0.5655], ["Ga", 0.1573, 0.0538, 0.8953], ["O", 0.5294, 0.1053, 0.7803], ["O", 0.4774, 0.5076, 0.6011], ["O", 0.8446, 0.5975, 0.7089], ["O", 0.1592, 0.1852, 0.5623], ["O", 0.9032, 0.8042, 0.8824], ["O", 0.1176, 0.6204, 0.4124], ["O", 0.3778, 0.3432, 0.7608], ["O", 0.061, 0.6363, 0.4966], ["Ga", 0.9986, 0.895, 0.6217], ["Si", 0.4035, 0.5422, 0.5594], ["O", 0.9712, 0.3987, 0.5157], ["O", 0.8481, 0.8009, 0.6146], ["Ga", 0.2901, 0.1124, 0.594], ["N", 0.5897, 0.7061, 0.866], ["N", 0.0439, 0.8742, 0.4662], ["O", 0.5542, 0.9385, 0.8329], ["Si", 0.4792, 0.5742, 0.6446], ["O", 0.2285, 0.1201, 0.6501], ["O", 0.0761, 0.6857, 0.7059], ["O", 0.3324, 0.5987, 0.7552], ["O", 0.9782, 0.7718, 0.9567], ["Si", 0.9867, 0.4748, 0.605], ["Ga", 0.8778, 0.1512, 0.921], ["O", 0.319, 0.9628, 0.7941], ["N", 0.1717, 0.4297, 0.8244], ["O", 0.9537, 0.4806, 0.445], ["O", 0.4154, 0.4783, 0.6755], ["O", 0.742, 0.9539, 0.7568], ["O", 0.1805, 0.4424, 0.4741], ["Si", 0.6328, 0.0977, 0.6422], ["O", 0.4251, 0.4677, 0.4555], ["O", 0.9075, 0.8145, 0.5395], ["N", 0.9898, 0.6178, 0.5835], ["O", 0.9668, 0.2516, 0.9561], ["N", 0.4547, 0.5028, 0.8183], ["O", 0.3881, 0.7001, 0.6492], ["N", 0.1261, 0.4089, 0.6122], ["O", 0.6135, 0.6159, 0.4325], ["O", 0.0739, 0.9226, 0.7511], ["Si", 0.0434, 0.491, 0.4837], ["O", 0.3744, 0.7598, 0.8324], ["Si", 0.4176, 0.0265, 0.7639], ["Ga", 0.3855, 0.1103, 0.4943], ["Ga", 0.6778, 0.0403, 0.8077], ["O", 0.0467, 0.9906, 0.5809], ["O", 0.6788, 0.7732, 0.6938], ["Ga", 0.2839, 0.5551, 0.8096], ["O", 0.6106, 0.6118, 0.9974], ["O", 0.1502, 0.0918, 0.4373], ["O", 0.7547, 0.4357, 0.9616], ["Ga", 0.5634, 0.5354, 0.8644], ["Si", 0.9721, 0.6241, 0.7346], ["O", 0.4517, 0.9948, 0.4626], ["Si", 0.8863, 0.7152, 0.9215], ["Si", 0.3218, 0.396, 0.4825], ["O", 0.8, 0.2711, 0.4685], ["O", 0.7697, 0.0035, 0.8566], ["O", 0.5047, 0.6246, 0.5356], ["O", 0.1536, 0.7899, 0.6213], ["Si", 0.0419, 0.4028, 0.794], ["O", 0.3616, 0.9252, 0.6104], ["O", 0.3375, 0.2758, 0.6069], ["O", 0.5011, 0.4978, 0.9149], ["O", 0.971, 0.928, 0.8197], ["Si", 0.6023, 0.7185, 0.5561], ["Ga", 0.3562, 0.0442, 0.6804], ["Ga", 0.506, 0.5977, 0.7712], ["O", 0.9277, 0.1846, 0.6004], ["O", 0.1854, 0.8049, 0.5319], ["Si", 0.2973, 0.8129, 0.6374], ["Ga", 0.8144, 0.442, 0.9095], ["Ga", 0.8508, 0.0131, 0.7108], ["O", 0.7988, 0.0355, 0.9531], ["O", 0.4655, 0.9333, 0.7274], ["Ga", 0.2298, 0.3544, 0.5692], ["N", 0.8549, 0.4201, 0.6189], ["O", 0.0353, 0.5024, 0.7563], ["Ga", 0.217, 0.3022, 0.6476], ["Ga", 0.2324, 0.2452, 0.7475], ["O", 0.5616, 0.7555, 0.7827], ["O", 0.2579, 0.7497, 0.456], ["O", 0.6207, 0.9919, 0.6064], ["O", 0.1578, 0.2035, 0.8695], ["Si", 0.2664, 0.8642, 0.8265], ["Si", 0.2425, 0.3169, 0.8574], ["O", 0.2879, 0.6179, 0.5767], ["O", 0.9534, 0.157, 0.5214], ["O", 0.6141, 0.1388, 0.9892], ["N", 0.3145, 0.2436, 0.4684], ["O", 0.2935, 0.3828, 0.8982], ["Ga", 0.9176, 0.1655, 0.7618], ["O", 0.1141, 0.1321, 0.0063], ["O", 0.9247, 0.0297, 0.4158], ["O", 0.6036, 0.3149, 0.8107], ["N", 0.3472, 0.4186, 0.533], ["O", 0.7511, 0.7337, 0.9416], ["O", 0.9816, 0.035, 0.8936], ["O", 0.3665, 0.2677, 0.8336], ["Ga", 0.4945, 0.9408, 0.5711], ["O", 0.3174, 0.1061, 0.734], ["Ga", 0.8939, 0.829, 0.4857], ["Si", 0.526, 0.7971, 0.8312], ["Ga", 0.604, 0.7496, 0.9186], ["O", 0.7, 0.2197, 0.6262], ["Si", 0.3943, 0.4139, 0.9329], ["Si", 0.4628, 0.3428, 0.8047], ["Si", 0.8705, 0.2816, 0.5119], ["Ga", 0.6908, 0.8463, 0.6363], ["O", 0.2245, 0.0261, 0.9459], ["O", 0.2129, 0.3477, 0.7026], ["O", 0.7764, 0.2925, 0.5503], ["O", 0.82, 0.277, 0.8893], ["O", 0.9184, 0.5736, 0.9122], ["O", 0.7382, 0.6546, 0.5567], ["Ga", 0.7652, 0.3198, 0.8333], ["O", 0.5016, 0.1152, 0.6638], ["Si", 0.8676, 0.7111, 0.5716]]}, "structure_after_r2scan": {"lattice_angstrom": [[10.88, 0.0, 0.0], [0.0, 10.88, 0.0], [0.0, 0.0, 32.869]], "sites_fractional": [["Si", 0.0658, 0.9719, 0.4241], ["Si", 0.2449, 0.2037, 0.42], ["Si", 0.017, 0.5153, 0.3998], ["Si", 0.2357, 0.7141, 0.406], ["Si", 0.5262, 0.0267, 0.4181], ["Si", 0.7404, 0.2283, 0.4233], ["Si", 0.5124, 0.5154, 0.4148], ["Si", 0.7198, 0.7179, 0.4159], ["Si", 0.1344, 0.3545, 0.3748], ["Si", 0.3852, 0.1223, 0.3733], ["Si", 0.1411, 0.8692, 0.3686], ["Si", 0.3843, 0.6154, 0.3694], ["Si", 0.6307, 0.3705, 0.3791], ["Si", 0.8689, 0.1201, 0.3782], ["Si", 0.6228, 0.8727, 0.3774], ["Si", 0.8645, 0.6279, 0.3694], ["Si", 0.998, 0.2411, 0.3334], ["Si", 0.258, 0.0035, 0.33], ["Si", 0.9981, 0.7528, 0.3304], ["Si", 0.2497, 0.4908, 0.3313], ["Si", 0.5043, 0.2541, 0.3327], ["Si", 0.7478, 0.9975, 0.3333], ["Si", 0.5014, 0.7539, 0.3313], ["Si", 0.7444, 0.4942, 0.3313], ["Si", 0.125, 0.125, 0.2896], ["Si", 0.375, 0.375, 0.2896], ["Si", 0.125, 0.625, 0.2896], ["Si", 0.375, 0.875, 0.2896], ["Si", 0.625, 0.125, 0.2896], ["Si", 0.875, 0.375, 0.2896], ["Si", 0.625, 0.625, 0.2896], ["Si", 0.875, 0.875, 0.2896], ["Si", 0.0, 0.0, 0.2482], ["Si", 0.25, 0.25, 0.2482], ["Si", 0.0, 0.5, 0.2482], ["Si", 0.25, 0.75, 0.2482], ["Si", 0.5, 0.0, 0.2482], ["Si", 0.75, 0.25, 0.2482], ["Si", 0.5, 0.5, 0.2482], ["Si", 0.75, 0.75, 0.2482], ["Si", 0.125, 0.375, 0.2069], ["Si", 0.375, 0.125, 0.2069], ["Si", 0.125, 0.875, 0.2069], ["Si", 0.375, 0.625, 0.2069], ["Si", 0.625, 0.375, 0.2069], ["Si", 0.875, 0.125, 0.2069], ["Si", 0.625, 0.875, 0.2069], ["Si", 0.875, 0.625, 0.2069], ["Si", 0.0, 0.25, 0.1655], ["Si", 0.25, 0.0, 0.1655], ["Si", 0.0, 0.75, 0.1655], ["Si", 0.25, 0.5, 0.1655], ["Si", 0.5, 0.25, 0.1655], ["Si", 0.75, 0.0, 0.1655], ["Si", 0.5, 0.75, 0.1655], ["Si", 0.75, 0.5, 0.1655], ["Si", 0.125, 0.125, 0.1241], ["Si", 0.375, 0.375, 0.1241], ["Si", 0.125, 0.625, 0.1241], ["Si", 0.375, 0.875, 0.1241], ["Si", 0.625, 0.125, 0.1241], ["Si", 0.875, 0.375, 0.1241], ["Si", 0.625, 0.625, 0.1241], ["Si", 0.875, 0.875, 0.1241], ["Si", 0.9958, 0.0015, 0.0815], ["Si", 0.25, 0.2516, 0.081], ["Si", 0.9972, 0.5016, 0.0822], ["Si", 0.2443, 0.759, 0.0832], ["Si", 0.4991, 0.002, 0.0796], ["Si", 0.7449, 0.2549, 0.0846], ["Si", 0.4941, 0.5043, 0.0839], ["Si", 0.7507, 0.7549, 0.0807], ["Si", 0.1265, 0.3837, 0.0401], ["Si", 0.3722, 0.1281, 0.0364], ["Si", 0.1224, 0.879, 0.0384], ["Si", 0.3743, 0.6386, 0.0442], ["Si", 0.6178, 0.3773, 0.0442], ["Si", 0.8677, 0.1351, 0.0431], ["Si", 0.6334, 0.8859, 0.0364], ["Si", 0.872, 0.6231, 0.0394], ["Si", 0.0099, 0.2407, 0.0028], ["Si", 0.2183, 0.0298, 0.9954], ["Si", 0.0215, 0.7262, 0.0003], ["Si", 0.2372, 0.5339, 0.003], ["Si", 0.5151, 0.2472, 0.9986], ["Si", 0.7302, 0.0486, 0.9956], ["Si", 0.5212, 0.7335, 0.002], ["Si", 0.72, 0.5131, 0.0018], ["Si", 0.9008, 0.9392, 0.8644], ["Ga", 0.1556, 0.6899, 0.5695], ["O", 0.1604, 0.7856, 0.8046], ["Si", 0.8262, 0.28, 0.5997], ["Si", 0.0311, 0.8386, 0.7876], ["O", 0.644, 0.5436, 0.7351], ["O", 0.5954, 0.8448, 0.5341], ["O", 0.4829, 0.7775, 0.9561], ["O", 0.949, 0.7232, 0.7705], ["O", 0.8184, 0.1719, 0.798], ["O", 0.6406, 0.574, 0.6573], ["O", 0.6304, 0.1283, 0.4343], ["O", 0.596, 0.7495, 0.6046], ["O", 0.7319, 0.4703, 0.8637], ["O", 0.7701, 0.7712, 0.4593], ["O", 0.4703, 0.3172, 0.9562], ["Ga", 0.1215, 0.8506, 0.704], ["Ga", 0.3423, 0.4548, 0.7181], ["O", 0.0846, 0.2574, 0.7691], ["Si", 0.7135, 0.6116, 0.6986], ["O", 0.7442, 0.9971, 0.6678], ["O", 0.4104, 0.0656, 0.5473], ["O", 0.9925, 0.9283, 0.6746], ["O", 0.1301, 0.6284, 0.9882], ["O", 0.9242, 0.3851, 0.8124], ["O", 0.3121, 0.4963, 0.9619], ["Si", 0.1485, 0.7656, 0.4858], ["Ga", 0.6257, 0.8546, 0.7391], ["O", 0.2799, 0.8814, 0.6809], ["O", 0.216, 0.922, 0.868], ["Si", 0.0297, 0.1217, 0.5649], ["Ga", 0.1611, 0.047, 0.8991], ["O", 0.5136, 0.1469, 0.7792], ["O", 0.4896, 0.5033, 0.6001], ["O", 0.8612, 0.5947, 0.7072], ["O", 0.1733, 0.1751, 0.562], ["O", 0.9057, 0.803, 0.8821], ["O", 0.1198, 0.6195, 0.4112], ["O", 0.3857, 0.3343, 0.7602], ["O", 0.0652, 0.6349, 0.4953], ["Ga", 0.0124, 0.8873, 0.6211], ["Si", 0.4161, 0.5376, 0.5584], ["O", 0.977, 0.3955, 0.5151], ["O", 0.8618, 0.7939, 0.614], ["Ga", 0.3063, 0.1025, 0.5941], ["N", 0.5943, 0.7164, 0.8615], ["N", 0.0495, 0.8716, 0.4645], ["O", 0.5513, 0.9453, 0.8092], ["Si", 0.4938, 0.569, 0.6439], ["O", 0.2464, 0.1109, 0.65], ["O", 0.0892, 0.6866, 0.7061], ["O", 0.3499, 0.5826, 0.7545], ["O", 0.9668, 0.7752, 0.9573], ["Si", 0.0027, 0.4696, 0.6052], ["Ga", 0.883, 0.1547, 0.9242], ["O", 0.3153, 0.9809, 0.7978], ["N", 0.1869, 0.4126, 0.8232], ["O", 0.9602, 0.4769, 0.4445], ["O", 0.4308, 0.4719, 0.6743], ["O", 0.7534, 0.9553, 0.7538], ["O", 0.187, 0.4417, 0.4748], ["Si", 0.6467, 0.0897, 0.6413], ["O", 0.4282, 0.4679, 0.4537], ["O", 0.9144, 0.8069, 0.5383], ["N", 0.004, 0.6116, 0.5826], ["O", 0.9618, 0.267, 0.9568], ["N", 0.4813, 0.4792, 0.8157], ["O", 0.4024, 0.6955, 0.6479], ["N", 0.1403, 0.3993, 0.6106], ["O", 0.6161, 0.6156, 0.4301], ["O", 0.0656, 0.9289, 0.7493], ["Si", 0.0489, 0.4888, 0.4833], ["O", 0.3817, 0.7749, 0.8278], ["Si", 0.432, 0.024, 0.771], ["Ga", 0.3899, 0.1079, 0.4924], ["Ga", 0.7079, 0.0396, 0.8055], ["O", 0.0535, 0.9824, 0.5794], ["O", 0.6889, 0.7669, 0.6941], ["Ga", 0.3137, 0.5132, 0.8067], ["O", 0.6073, 0.6112, 0.9943], ["O", 0.1549, 0.0897, 0.4354], ["O", 0.7508, 0.4382, 0.9609], ["Ga", 0.5805, 0.5386, 0.86], ["Si", 0.9858, 0.6235, 0.7349], ["O", 0.4537, 0.9912, 0.4607], ["Si", 0.8843, 0.7116, 0.9212], ["Si", 0.3288, 0.3941, 0.4814], ["O", 0.8066, 0.2638, 0.4684], ["O", 0.7649, 0.993, 0.8554], ["O", 0.5176, 0.6207, 0.535], ["O", 0.1675, 0.7864, 0.6205], ["Si", 0.0555, 0.3992, 0.7937], ["O", 0.3742, 0.9173, 0.608], ["O", 0.3515, 0.267, 0.6058], ["O", 0.51, 0.5297, 0.9129], ["O", 0.9649, 0.9297, 0.8189], ["Si", 0.6164, 0.7125, 0.556], ["Ga", 0.3718, 0.0396, 0.6841], ["Ga", 0.526, 0.5777, 0.7707], ["O", 0.9421, 0.1797, 0.6001], ["O", 0.1935, 0.8017, 0.5306], ["Si", 0.311, 0.8089, 0.637], ["Ga", 0.8255, 0.4437, 0.9121], ["Ga", 0.8686, 0.0098, 0.7095], ["O", 0.8001, 0.0353, 0.952], ["O", 0.4833, 0.943, 0.7313], ["Ga", 0.2463, 0.3458, 0.5683], ["N", 0.8708, 0.4141, 0.618], ["O", 0.0494, 0.5022, 0.7566], ["Ga", 0.2295, 0.2912, 0.6465], ["Ga", 0.2454, 0.2373, 0.7473], ["O", 0.5734, 0.7396, 0.7791], ["O", 0.2625, 0.7468, 0.4546], ["O", 0.6333, 0.9872, 0.6047], ["O", 0.1735, 0.1997, 0.875], ["Si", 0.2661, 0.8699, 0.8269], ["Si", 0.2601, 0.3058, 0.8587], ["O", 0.2993, 0.6131, 0.5747], ["O", 0.9652, 0.1535, 0.5211], ["O", 0.6171, 0.1444, 0.9854], ["N", 0.3206, 0.2422, 0.4666], ["O", 0.3286, 0.3872, 0.8928], ["Ga", 0.9369, 0.1613, 0.7599], ["O", 0.1108, 0.1323, 0.9977], ["O", 0.9299, 0.0263, 0.4132], ["O", 0.6247, 0.2927, 0.8187], ["N", 0.3602, 0.4133, 0.5318], ["O", 0.7434, 0.7136, 0.9355], ["O", 0.9818, 0.0387, 0.8925], ["O", 0.3731, 0.246, 0.832], ["Ga", 0.5079, 0.9372, 0.569], ["O", 0.3227, 0.0949, 0.735], ["Ga", 0.9007, 0.8236, 0.4844], ["Si", 0.5307, 0.7989, 0.8251], ["Ga", 0.5863, 0.7164, 0.9186], ["O", 0.7147, 0.2127, 0.6263], ["Si", 0.4092, 0.4327, 0.932], ["Si", 0.4859, 0.2885, 0.8021], ["Si", 0.8793, 0.2762, 0.5116], ["Ga", 0.7051, 0.8402, 0.6361], ["O", 0.2361, 0.0109, 0.9468], ["O", 0.2263, 0.3378, 0.701], ["O", 0.7869, 0.2853, 0.5506], ["O", 0.8333, 0.2784, 0.8895], ["O", 0.9307, 0.5737, 0.9111], ["O", 0.7509, 0.6451, 0.5566], ["Ga", 0.7832, 0.3211, 0.8366], ["O", 0.5157, 0.1037, 0.6632], ["Si", 0.8799, 0.7037, 0.571]]}, "definitions": "The barrier for holes is the channel's valence edge less the insulator's, and that for electrons is the insulator's conduction edge less the channel's. By our own rule, the glass's valence edge passes over one filled level for every 20 anions, which in oxides usually puts it 0.2 to 0.7 eV under the highest, and with nitrogen can put it further. Its conduction edge passes over up to as many empty levels that are spread over fewer than ten atoms.", "run_times": ["r²SCAN and HSE06 on the channel's crystal in our DFT code (8 atoms): 26 s on 16 vCPUs (Intel Xeon).", "melt, quench and vibrations of the glass with PET-MAD, 6 runs (123 atoms): 1,172 to 3,433 s each on 4 vCPUs (AMD EPYC, Intel Xeon).", "r²SCAN relaxation of the glass in our DFT code, 6 runs (123 atoms): 211 to 495 s each on 16 vCPUs (AMD EPYC, Intel Xeon).", "levels of the glass in our DFT code, once with HSE06 and twice with dielectric-dependent PBE0, 6 runs (123 atoms): 395 to 811 s each on 16 vCPUs (AMD EPYC, Intel Xeon).", "melt and quench of the insulator on the channel with PET-MAD, 10 runs (237 atoms): 650 to 1,381 s each on 16 vCPUs (AMD EPYC, Intel Xeon).", "r²SCAN relaxation of the stack in our DFT code, 10 runs (237 atoms): 126 to 229 s each on 16 vCPUs (AMD EPYC, Intel Xeon)."]}